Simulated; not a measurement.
{"material": "amorphous SiO₂/largely crystalline HfO₂ with an oxide layer of 50% Gd and 50% Sm", "family": "dipole layers between amorphous silica and largely crystalline hafnia", "design": {"dopant": "Sm", "codopant": "Gd", "share": 50}, "added_cations_1e14_per_cm2": {"Gd": 3.63, "Sm": 3.63}, "method": "Learned potentials made this structure. NEP89 quenched the two films, and PET-MAD relaxed them, and then, with every mass set to 25 u, melted the middle of the stack at 5000 K, held it at 3200 K for 4.5 ps, cooled it to 1400 K in 9 ps and then to 100 K, and relaxed it. r²SCAN in VASP at 420 eV (PAW, Γ point, dipole correction) then relaxed it for up to 12 steps, towards 0.12 eV/Å. Atoms tagged 0 stayed where the potentials put them, and those tagged 2 moved as one body. A threshold shift is the vacuum step of a blank, which is the same stack with a layer of HfO₂, less this stack's. The learned potential is poor for open 4f shells, so it melted Y in place of Gd, and only the DFT relaxation tells the two apart. There Gd is trivalent, with its 4f electrons held in the core, so their levels are left out of the gap. The learned potential is poor for open 4f shells, so it melted Y in place of Sm, and only the DFT relaxation tells the two apart. There Sm is trivalent, with its 4f electrons held in the core, so their levels are left out of the gap. Our DFT code has no PAW file of Eu, Gd or Yb with 4f in the core, so VASP calculated these cells. The undoped ones are our DFT code's.", "check_against_measurements": "This method missed its check: for six elements, differences between mean shifts were 0.32 V off, where 0.25 was allowed and predicting no change gives 0.44. That supports a large change's direction, and not its size. The other quantities are unchecked. Measured with Gd alone, in other stacks: about −0.35 V from a cap of unknown dose, though +0.11 V without the gate's silicon overlayer (Caraveo-Frescas et al., Applied Physics Letters, 2012). No measured shift was compared for Sm.", "limits": "There is no silicon channel, gate metal or fixed charge, and the layer was put at the interface by hand. The potentials have no explicit long-range electrostatics. PET-MAD's energies favour large dipoles more than r²SCAN's do, so it probably exaggerates differences between layers. The slab's free faces can set its gap. The melt's height is fixed by an assumed volume for each oxide, which the added thickness mostly repeats.", "note": "This is one small glass. Its step scatters from glass to glass by 0.6 to 1.2 V, depending on the layer, so only the mean of many is a prediction. A state's shares are of its weight inside VASP's PAW spheres, and another division would give other shares.", "caution": "Some of these results are doubtful; see the notes after them.", "zero_of_the_shifts": "The blank only adds HfO₂ to HfO₂, which should shift nothing, yet its vacuum step lies 0.26 ± 0.05 V from that of the stack with no layer, for an unknown cause. So the zero of these shifts is unsure by about that much, and those from the blank were mostly more negative than the measured ones.", "threshold_shift_of_all_cells_V": {"mean": -0.564, "standard_error": 0.083, "cells": 127, "mean_from_the_stack_with_no_layer": -0.296}, "r2SCAN": {"vacuum_step_hafnia_less_silica_eV": -1.41, "slab_gap_eV": 3.634, "highest_filled_state_shares": {"O": 0.96, "Si": 0.0, "Hf": 0.0, "Gd": 0.03, "Sm": 0.02}, "lowest_empty_state_shares": {"O": 0.13, "Si": 0.0, "Hf": 0.85, "Gd": 0.01, "Sm": 0.02}, "threshold_shift_V": 0.384, "largest_force_left_eV_per_angstrom": 0.245, "dopants": {"Gd": {"effective_coordination_number": 5.1, "oxygen_bond_angstrom": 2.262, "share_of_its_oxygens_on_Si": 0.26, "share_of_its_oxygens_on_Hf": 0.74}, "Sm": {"effective_coordination_number": 5.31, "oxygen_bond_angstrom": 2.332, "share_of_its_oxygens_on_Si": 0.2, "share_of_its_oxygens_on_Hf": 0.75}}, "Si_O_Si_bridges": 44, "oxygens_on_one_Si": 8, "O_O_bonds": 0}, "structure_from_the_learned_potentials": {"cell_angstrom": [10.5, 10.5, 29.0], "elements": "O Si O Si O O O O O O Si O Si O O O O Si O Si O O O Si O O Si O O O O Si Si Si O O Si O Si O O O O O O O Si Si Si O Si O Si Si O Si O O O O Si O Si Si O O O O O O Si O O Hf O O O O O O O Hf O O Hf O O Hf Hf Hf Hf O O O O O Hf O O O O O Hf O Hf Hf Hf O Hf O Hf Hf O O O Hf O Hf Hf O O O O Hf O O O O O O Hf O O Hf O O Hf O O Hf Hf O O O Gd O O Sm O Sm O O O Sm Gd O O O Gd O Sm O O Gd", "tags": "10001100010110110101101110011001111100011100111000100111100001000000010011211212221112221112221121211221212112211211211221221222211222112112221111111111111111111111", "positions_angstrom": [[0.806, 3.301, 10.246], [8.499, 0.38, 6.285], [6.005, 5.307, 7.877], [9.253, 5.872, 6.82], [0.007, 5.96, 17.965], [7.12, 3.744, 9.541], [2.183, 1.842, 8.066], [8.112, 10.235, 7.728], [0.698, 2.908, 6.146], [6.97, 8.706, 9.054], [9.8, 2.844, 6.993], [8.916, 4.257, 11.205], [0.954, 1.968, 9.207], [5.594, 0.103, 7.259], [4.091, 3.641, 12.375], [8.643, 0.427, 10.996], [1.512, 9.627, 7.734], [3.725, 2.553, 13.54], [10.091, 1.973, 8.329], [8.2, 7.634, 9.318], [4.53, 4.095, 9.803], [7.318, 10.379, 5.273], [6.439, 0.813, 9.722], [4.582, 4.736, 11.301], [6.243, 10.253, 12.152], [7.854, 5.862, 5.988], [1.434, 7.113, 5.971], [0.114, 9.628, 12.143], [2.996, 8.237, 9.647], [1.994, 0.681, 5.705], [9.397, 4.352, 7.359], [10.386, 8.086, 11.586], [10.189, 0.526, 11.408], [10.306, 3.48, 11.55], [8.13, 5.479, 13.889], [3.45, 8.45, 12.28], [5.011, 2.874, 6.07], [5.503, 6.865, 5.77], [4.252, 7.87, 5.778], [7.596, 6.348, 10.137], [1.274, 7.314, 11.263], [0.791, 0.701, 10.202], [9.069, 6.907, 8.084], [4.816, 9.271, 5.062], [9.387, 8.194, 10.312], [3.692, 6.078, 11.233], [7.511, 4.84, 10.654], [2.5, 8.381, 8.126], [2.096, 2.129, 6.461], [8.59, 2.023, 6.263], [2.889, 7.529, 11.124], [5.71, 4.23, 5.489], [5.738, 3.947, 8.754], [9.686, 5.774, 13.588], [7.019, 2.249, 12.056], [7.067, 0.831, 11.297], [0.174, 4.473, 12.855], [1.685, 7.072, 7.59], [0.053, 6.23, 5.852], [9.991, 10.393, 5.979], [1.025, 9.971, 6.204], [6.209, 4.912, 11.72], [6.66, 10.376, 8.441], [6.28, 5.552, 6.276], [3.852, 8.416, 7.245], [5.303, 1.534, 5.188], [3.381, 3.003, 6.036], [5.571, 2.79, 7.615], [1.128, 8.597, 5.376], [10.286, 1.985, 12.233], [5.718, 0.02, 5.636], [2.946, 6.941, 5.285], [5.527, 2.568, 19.241], [6.535, 0.83, 19.838], [6.443, 9.214, 22.118], [3.686, 1.983, 17.144], [4.355, 7.87, 19.174], [6.44, 3.967, 22.12], [10.252, 8.554, 17.975], [8.193, 3.641, 23.93], [8.193, 8.892, 23.931], [4.691, 5.082, 22.413], [4.53, 0.148, 20.267], [7.867, 7.802, 19.219], [9.955, 1.106, 19.74], [9.941, 9.215, 22.115], [1.199, 1.199, 23.878], [8.191, 10.33, 22.405], [0.617, 3.525, 14.884], [3.482, 2.179, 19.083], [8.933, 1.822, 16.351], [9.945, 1.241, 21.924], [4.693, 1.199, 23.877], [2.939, 3.968, 22.12], [3.053, 4.067, 18.714], [1.108, 10.306, 20.295], [4.693, 10.329, 22.406], [6.341, 10.417, 18.111], [1.19, 3.639, 23.938], [1.796, 7.688, 19.72], [7.775, 0.344, 15.764], [6.442, 6.491, 21.928], [2.941, 7.745, 23.51], [7.963, 5.162, 20.184], [2.941, 2.492, 23.505], [6.498, 6.513, 19.724], [9.942, 2.495, 23.506], [1.432, 4.106, 16.6], [0.204, 7.308, 16.509], [1.187, 8.892, 23.932], [1.192, 5.08, 22.413], [0.751, 4.093, 18.472], [8.308, 10.325, 20.304], [2.944, 1.245, 21.918], [9.409, 3.384, 17.959], [2.866, 9.338, 19.845], [4.688, 3.639, 23.934], [3.077, 6.083, 19.525], [3.917, 8.218, 17.046], [9.945, 3.964, 22.119], [8.185, 1.202, 23.875], [3.284, 6.303, 17.396], [1.198, 6.452, 23.882], [1.19, 10.331, 22.405], [6.566, 5.426, 17.989], [2.946, 6.495, 21.926], [2.94, 9.22, 22.123], [9.941, 6.491, 21.928], [8.194, 6.451, 23.883], [1.204, 5.19, 20.186], [7.452, 3.671, 18.663], [6.44, 1.242, 21.919], [4.693, 8.889, 23.931], [6.443, 7.743, 23.51], [9.068, 3.168, 14.831], [4.15, 9.957, 15.5], [9.942, 7.747, 23.507], [5.522, 4.805, 15.185], [0.494, 1.642, 15.674], [6.44, 2.494, 23.503], [8.194, 5.081, 22.41], [4.692, 6.448, 23.887], [3.0, 9.987, 18.0], [8.122, 2.229, 19.881], [8.18, 9.22, 17.476], [2.679, 3.38, 14.502], [7.1, 2.701, 16.898], [6.891, 3.56, 13.751], [5.096, 2.153, 14.375], [10.074, 7.218, 19.719], [1.919, 8.419, 16.07], [9.498, 0.589, 17.9], [0.104, 5.714, 14.941], [2.126, 0.171, 16.089], [3.736, 4.284, 16.394], [4.774, 5.406, 20.314], [1.237, 2.216, 19.233], [8.797, 7.617, 15.997], [6.983, 6.256, 15.887], [3.051, 1.172, 13.099], [5.698, 0.962, 16.297], [5.747, 7.895, 16.456], [9.762, 7.154, 12.766], [4.45, 10.012, 13.203]]}, "structure_after_r2SCAN": {"cell_angstrom": [10.5, 10.5, 29.0], "elements": "O Si O Si O O O O O O Si O Si O O O O Si O Si O O O Si O O Si O O O O Si Si Si O O Si O Si O O O O O O O Si Si Si O Si O Si Si O Si O O O O Si O Si Si O O O O O O Si O O Hf O O O O O O O Hf O O Hf O O Hf Hf Hf Hf O O O O O Hf O O O O O Hf O Hf Hf Hf O Hf O Hf Hf O O O Hf O Hf Hf O O O O Hf O O O O O O Hf O O Hf O O Hf O O Hf Hf O O O Gd O O Sm O Sm O O O Sm Gd O O O Gd O Sm O O Gd", "tags": "10001100010110110101101110011001111100011100111000100111100001000000010011211212221112221112221121211221212112211211211221221222211222112112221111111111111111111111", "positions_angstrom": [[0.793, 3.326, 10.206], [8.499, 0.38, 6.285], [6.005, 5.307, 7.877], [9.253, 5.872, 6.82], [0.172, 6.025, 17.848], [7.125, 3.759, 9.533], [2.183, 1.842, 8.066], [8.112, 10.235, 7.728], [0.698, 2.908, 6.146], [6.951, 8.708, 9.036], [9.8, 2.844, 6.993], [8.887, 4.253, 11.23], [0.962, 1.98, 9.195], [5.594, 0.103, 7.259], [4.064, 3.609, 12.265], [8.68, 0.451, 10.928], [1.512, 9.627, 7.734], [3.742, 2.553, 13.455], [10.091, 1.973, 8.329], [8.195, 7.652, 9.301], [4.509, 4.099, 9.76], [7.318, 10.379, 5.273], [6.435, 0.812, 9.712], [4.564, 4.74, 11.255], [6.333, 10.187, 12.111], [7.854, 5.862, 5.988], [1.434, 7.113, 5.971], [0.129, 9.648, 12.11], [3.021, 8.254, 9.637], [1.994, 0.681, 5.705], [9.397, 4.352, 7.359], [10.39, 8.126, 11.516], [10.212, 0.549, 11.379], [10.305, 3.5, 11.513], [8.209, 5.542, 13.813], [3.382, 8.381, 12.295], [5.011, 2.874, 6.07], [5.503, 6.865, 5.77], [4.252, 7.87, 5.778], [7.625, 6.37, 10.148], [1.242, 7.315, 11.147], [0.832, 0.717, 10.194], [9.069, 6.907, 8.084], [4.816, 9.271, 5.062], [9.38, 8.254, 10.263], [3.648, 6.06, 11.189], [7.504, 4.861, 10.645], [2.5, 8.381, 8.126], [2.096, 2.129, 6.461], [8.59, 2.023, 6.263], [2.86, 7.505, 11.085], [5.71, 4.23, 5.489], [5.738, 3.947, 8.754], [9.759, 5.82, 13.506], [7.011, 2.224, 11.986], [7.102, 0.803, 11.258], [0.224, 4.523, 12.768], [1.685, 7.072, 7.59], [0.053, 6.23, 5.852], [9.991, 10.393, 5.979], [1.025, 9.971, 6.204], [6.182, 4.932, 11.675], [6.66, 10.376, 8.441], [6.28, 5.552, 6.276], [3.852, 8.416, 7.245], [5.303, 1.534, 5.188], [3.381, 3.003, 6.036], [5.571, 2.79, 7.615], [1.128, 8.597, 5.376], [10.293, 2.007, 12.204], [5.718, 0.02, 5.636], [2.946, 6.941, 5.285], [5.655, 2.574, 19.137], [6.706, 0.857, 19.71], [6.628, 9.244, 21.963], [3.718, 1.945, 17.148], [4.582, 7.828, 19.079], [6.625, 3.998, 21.964], [10.477, 8.673, 17.738], [8.378, 3.672, 23.775], [8.378, 8.923, 23.776], [4.876, 5.112, 22.258], [4.72, 0.136, 20.141], [7.976, 7.841, 19.001], [10.131, 1.112, 19.609], [10.126, 9.246, 21.959], [1.384, 1.229, 23.722], [8.376, 10.36, 22.249], [0.724, 3.611, 14.811], [3.598, 2.243, 19.067], [9.054, 1.942, 16.277], [10.13, 1.271, 21.768], [4.878, 1.229, 23.722], [3.124, 3.999, 21.965], [3.192, 4.095, 18.626], [1.311, 10.306, 20.139], [4.878, 10.359, 22.25], [6.527, 10.421, 18.028], [1.375, 3.669, 23.783], [2.012, 7.695, 19.537], [7.933, 0.468, 15.626], [6.627, 6.522, 21.773], [3.126, 7.775, 23.354], [8.107, 5.217, 20.047], [3.126, 2.522, 23.35], [6.609, 6.593, 19.581], [10.127, 2.525, 23.35], [1.556, 4.173, 16.518], [0.368, 7.312, 16.362], [1.372, 8.922, 23.777], [1.377, 5.11, 22.257], [0.867, 4.154, 18.368], [8.502, 10.34, 20.167], [3.129, 1.276, 21.762], [9.519, 3.499, 17.856], [3.087, 9.307, 19.72], [4.873, 3.67, 23.778], [3.266, 6.085, 19.392], [4.051, 8.223, 16.864], [10.13, 3.994, 21.964], [8.37, 1.232, 23.72], [3.485, 6.299, 17.281], [1.383, 6.482, 23.726], [1.376, 10.362, 22.249], [6.653, 5.463, 17.896], [3.131, 6.525, 21.77], [3.125, 9.25, 21.968], [10.126, 6.521, 21.773], [8.379, 6.481, 23.728], [1.382, 5.216, 20.069], [7.574, 3.733, 18.586], [6.625, 1.272, 21.764], [4.878, 8.919, 23.776], [6.628, 7.773, 23.354], [9.183, 3.27, 14.758], [4.209, 9.934, 15.384], [10.127, 7.778, 23.352], [5.596, 4.897, 15.064], [0.565, 1.762, 15.582], [6.625, 2.524, 23.348], [8.379, 5.111, 22.255], [4.877, 6.479, 23.732], [3.202, 9.87, 17.866], [8.279, 2.233, 19.71], [8.354, 9.281, 17.257], [2.719, 3.415, 14.398], [7.209, 2.812, 16.788], [7.018, 3.54, 13.748], [5.085, 2.23, 14.344], [10.211, 7.36, 19.602], [2.098, 8.334, 15.893], [9.691, 0.673, 17.758], [0.225, 5.759, 14.828], [2.129, 0.169, 16.036], [3.881, 4.263, 16.294], [4.955, 5.398, 20.188], [1.351, 2.275, 19.146], [8.978, 7.634, 15.838], [7.1, 6.301, 15.804], [3.09, 1.158, 13.029], [5.778, 0.956, 16.22], [5.912, 8.021, 16.297], [9.795, 7.203, 12.704], [4.478, 9.949, 13.124]]}, "notes_on_the_results": {"known_limit": "Where our DFT code holds a lanthanide's 4f shell in the core, it uses pslibrary's PAW files with an added f projector. That projector was set by agreement with VASP, so a repeat in VASP isn't wholly independent. "}, "run_times": ["melt and quench of 2 cells with the learned potential PET-MAD, 64 runs (164 atoms): 3,923 to 6,856 s each on 4 vCPUs (AMD EPYC).", "r²SCAN relaxation in VASP, 127 runs (164 atoms): 1,276 to 7,498 s each on 16 vCPUs (AMD EPYC, Intel Xeon).", "HSE06 single point in VASP, 4 runs (164 atoms): 1,474 to 2,266 s each on 16 vCPUs (AMD EPYC)."]}